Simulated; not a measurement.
{"formula": "Ru5GeSi4", "space_group": "P4/mmm", "property": "electric field gradients and quadrupole couplings", "method": {"name": "r²SCAN", "program": "dft", "known_error": "In our tests on 74 crystals, 83 quadrupole couplings of various elements lay typically 10% from the measured ones, and within 25% four times in five, though small ones can be far off."}, "notes": ["The gradients are for atoms at rest. Vzz is the tensor's principal value of largest size. A coupling is the size of eQVzz/h, for the isotope's tabulated quadrupole moment Q (Stone, IAEA, INDC(NDS)-0833, 2021). A site's number counts its element's sites in the structure's order."], "caution": "Some of these results are doubtful; see the notes after them.", "structure": {"cell": {"a": 2.929, "c": 14.698}, "sites": [["Ru", "1a", 0, 0, 0], ["Ru", "2g", 0, 0, 0.1974], ["Ru", "2g", 0, 0, 0.3943], ["Ge", "1d", 0.5, 0.5, 0.5], ["Si", "2h", 0.5, 0.5, 0.099], ["Si", "2h", 0.5, 0.5, 0.297]], "relaxed_in": "r²SCAN", "starting_structure": "a calculated one from the Alexandria database"}, "values": {"sites": {"Ru1": {"Vzz_1e21_V_per_m2": -1.08, "asymmetry": 0.0, "isotope": "101Ru", "quadrupole_coupling_size_MHz": 12.0, "highest_NQR_line_MHz": 3.6}, "Ru2": {"Vzz_1e21_V_per_m2": -0.86, "asymmetry": 0.0, "isotope": "101Ru", "quadrupole_coupling_size_MHz": 9.6, "highest_NQR_line_MHz": 2.88}, "Ru3": {"Vzz_1e21_V_per_m2": 2.21, "asymmetry": 0.0, "isotope": "101Ru", "quadrupole_coupling_size_MHz": 24.5, "highest_NQR_line_MHz": 7.36}, "Ge": {"Vzz_1e21_V_per_m2": 0.33, "asymmetry": 0.0, "Vzz_axis": "along c", "isotope": "73Ge", "quadrupole_coupling_size_MHz": 1.59, "highest_NQR_line_MHz": 0.264}, "Si1": {"Vzz_1e21_V_per_m2": 0.06, "asymmetry": 0.0}, "Si2": {"Vzz_1e21_V_per_m2": -0.17, "asymmetry": 0.0}}}, "ground_state": {"method": "r²SCAN", "program": "dft", "energy_above_hull_meV_per_atom": 25, "magnetic_order": "none"}, "notes_on_the_results": {"notes": ["At Ge, a coarser mesh of k-points changes the gradient by 14%.", "By Löwdin's projections, Ge's p orbital along the axis of Vzz holds 0.88 electrons, and the two across it 0.88 each on average. These counts move charge from anions to cations, so they compare only between sites with like neighbours, and to about 0.03 electron. In our tests an imbalance of under 0.2 electron followed the gradient poorly.", "At Ru1, Ru2, Ru3, Si1 and Si2, a coarser mesh of k-points may change the gradient by up to a quarter, or by 0.04 × 10²¹ V/m² where it is small."]}, "run_times": {"this_property": ["r²SCAN single point with electric field gradients (10 atoms, 3,136 k-points): 15 s on 16 vCPUs (AMD EPYC).", "r²SCAN single point with electric field gradients (10 atoms, 1,350 k-points): 25 s on 4 vCPUs (AMD EPYC).", "r²SCAN single point (10 atoms, 676 k-points): 18 s on 4 vCPUs (AMD EPYC).", "Together these used 6.9 vCPU-minutes."]}}